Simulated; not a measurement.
{"formula": "Ti4WZn3", "space_group": "P4/mmm", "property": "relaxed structure and formation energy", "method": {"name": "r²SCAN", "program": "dft", "known_error": "On alloys and other crystals with few anions or none in our tests, it missed measured formation enthalpies by 0.05 eV per atom and volumes by 1.5% on average. Its competing phases and elements may have used any of our builds. Put on one zero, their energies agreed within 0.13 meV per atom in nine of ten, but about one magnetic run in fifty ended in another state."}, "notes": ["A learned potential took the relaxation's first steps, and DFT finished it. No distortion of lower symmetry was looked for, except any that an order of spins or orbitals brings, so the crystal may be unstable against one.", "The values with spin–orbit coupling rest on a further run, with no atom moved and the spins started along c. All the others leave it out.", "The hull is built from a list of measured and predicted phases of these elements, in the same method. Most of those were relaxed by a learned potential and then loosely by DFT, which in a few left the potential's cell as it was.", "In our tests the cohesive energies of 22 transition metals missed by 0.4 eV per atom on average, and a compound carries its elements' errors in proportion.", "The states at the Fermi level are averaged over about 0.1 eV.", "A label such as Ti1 counts that element's sites, in the structure's order.", "The formation energy is relative to ω-Ti (lower in r²SCAN than its usual form), bcc W and hcp Zn.", "Our list of phases has no other structure of this formula, so none was compared."], "caution": "Some of these results are doubtful; see the notes after them.", "structure": {"cell": {"a": 3.19, "c": 12.284}, "sites": [["Ti", "2g", 0, 0, 0.1211], ["Ti", "2g", 0, 0, 0.3763], ["W", "1c", 0.5, 0.5, 0], ["Zn", "1d", 0.5, 0.5, 0.5], ["Zn", "2h", 0.5, 0.5, 0.2485]], "relaxed_in": "r²SCAN", "before_relaxation": {"source": "a calculated one from the Alexandria database", "space_group": "P4/mmm", "cell": {"a": 3.203, "c": 12.324}, "sites": [["Ti", "2g", 0, 0, 0.1209], ["Ti", "2g", 0, 0, 0.3754], ["W", "1c", 0.5, 0.5, 0], ["Zn", "1d", 0.5, 0.5, 0.5], ["Zn", "2h", 0.5, 0.5, 0.2502]]}}, "values": {"formation_energy_eV_per_atom": -0.19, "energy_above_hull_meV_per_atom": 22, "cohesive_energy_eV_per_atom": 4.08, "band_gap_eV": 0.0, "states_at_fermi_level_per_eV_per_atom": 0.58, "unenhanced_sommerfeld_coefficient_mJ_per_K2_per_mol_of_atoms": 1.36, "density_g_per_cm3": 7.59, "volume_Å3_per_atom": 15.63, "magnetic_order": "antiferromagnetic", "kind_of_order_is_decided_in_this_method": true, "net_moment_μB_per_formula_unit": 0.0, "formation_energy_with_spin_orbit_eV_per_atom": -0.187, "band_gap_with_spin_orbit_eV": 0.0, "states_at_fermi_level_with_spin_orbit_per_eV_per_atom": 0.58, "dimensions_of_bonding": 3, "is_polar": false, "nearest_neighbours_Å": {"Ti–W": 2.7, "Ti–Zn": 2.72}, "neighbours": {"Ti1": "4 W at 2.70 Å, 4 Zn at 2.75 Å and 6 Ti (1 at 2.98, 1 at 3.13 and 4 at 3.19 Å)", "Ti2": "8 Zn (4 at 2.72 and 4 at 2.75 Å) and 6 Ti (1 at 3.04, 1 at 3.13 and 4 at 3.19 Å)", "W": "8 Ti at 2.70 Å, 2 Zn at 3.05 Å and 4 W at 3.19 Å", "Zn1": "8 Ti at 2.72 Å and 6 Zn (2 at 3.09 and 4 at 3.19 Å)", "Zn2": "8 Ti at 2.75 Å, 1 W at 3.05 Å and 5 Zn (1 at 3.09 and 4 at 3.19 Å)"}, "lowest_mixture_of_other_formulas": [{"formula": "TiZn", "space_group": "P4/mmm", "share_of_atoms": 0.562, "formation_energy_eV_per_atom": -0.263, "structure_is_by_analogy": true}, {"formula": "Ti2Zn", "space_group": "I4/mmm", "share_of_atoms": 0.281, "formation_energy_eV_per_atom": -0.18, "structure_is_from": "the Materials Project"}, {"formula": "TiW4", "space_group": "R-3m", "share_of_atoms": 0.156, "formation_energy_eV_per_atom": -0.085, "structure_is_from": "our own calculations"}], "energy_above_that_mixture_meV_per_atom": 22}, "notes_on_the_results": {"notes": ["Only some starts reach its moments, and DFT often gives such a metal moments that the real one lacks, so this one's may not be real.", "In its magnetic order, a distortion strains the crystal by up to 0.8%, which is averaged out in the structure that is given."]}, "run_times": {"relaxation_and_ground_state": ["The learned potential PET-MAD, first guess at the structure, which DFT may not use (8 atoms): 10 s on 4 vCPUs (Intel Xeon).", "r²SCAN single point, 16 runs: from 8 s (8 atoms, 256 k-points, light settings) to 42 s (8 atoms, 256 k-points, spin-polarised, light settings) on 4 vCPUs (AMD EPYC), summing to 5.4 min.", "r²SCAN single point, 6 runs (spin-polarised): from 8 s (16 atoms, 128 k-points, light settings) to 36 s (16 atoms, 392 k-points) on 16 vCPUs (AMD EPYC), summing to 2.0 min.", "r²SCAN relaxation, 2 runs (8 atoms, 288 k-points, 5 steps): 12 to 15 s each on 4 vCPUs (AMD EPYC).", "r²SCAN relaxation (16 atoms, 144 k-points, spin-polarised, 5 steps): 30 s on 16 vCPUs (AMD EPYC).", "r²SCAN single point with band energies (16 atoms, 392 k-points, bands at 169 k-points, spin-polarised): 48 s on 16 vCPUs (AMD EPYC).", "r²SCAN single point with density of states (16 atoms, 84 k-points, 672-point k-mesh for the density of states, spin-polarised): 26 s on 16 vCPUs (AMD EPYC).", "r²SCAN+SOC single point with density of states (16 atoms, 84 k-points, 672-point k-mesh for the density of states): 78 s on 16 vCPUs (AMD EPYC).", "Together these used 1.7 vCPU-hours."]}}